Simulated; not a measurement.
{"step": "PtCl2(CO)2* + SiCl3* → PtCl(CO)2* + SiCl4*", "face": "PtSi(011)", "about": "Part of a network of reactions for the thermal atomic layer deposition of PtSi on itself. The slab was cut from the crystal at rev-vdW-DF2's lattice (a = 5.657, b = 3.626, c = 5.967 Å), and is 8.2 Å thick, with its lowest 50% of atoms held and Si outermost. In rev-vdW-DF2 it had the lowest surface energy of 37 endings of 9 low-index faces that aren't polar, each in its smallest cell, at chemical potentials midway between those of the film's equilibria with its two neighbouring solids. In rev-vdW-DF2's tests of this slab with Cl, CO and an adatom, a finer k-mesh than the energies' moved an energy of adsorption by up to 0.02 eV (1.4%), and more held layers by 0.11 eV (9.7%), where the percentages are of those energies' mean size.", "method": "Plane-wave PAW DFT in our DFT code. rev-vdW-DF2 made the structures and vibrations, from starts that learned potentials proposed, and r²SCAN+rVV10, optB88-vdW and RPBE are single points on those structures. optB88-vdW is close kin to rev-vdW-DF2, so their agreement shows little, and RPBE has no dispersion, so it binds large fragments too weakly. A star marks what is adsorbed. Each fragment is alone in its cell on a clean face, where a film that grows is crowded and rough. Energies are electronic, with no zero-point energy unless they say so. The slab is Pt48Si48, with its lowest 48 atoms held, in a cell of 1.58 nm² by 25 Å, with a dipole correction. Its k-mesh is 2×2 shifted for structures and 2×2 shifted for energies, which are extrapolated from a Gaussian smearing of 0.2 eV. Each energy had a search for lower electronic states. rev-vdW-DF2's also tested for a magnet, and the other methods have spin only where it found one. Wavenumbers are with the slab held still, so by the reduced mass the stretch of a bond to one of its atoms is too low, by up to about half where that atom is much the lighter. Reactants and products are each at their lowest found, and apart, from runs that aren't among those timed here. For a metal complex that any cycle doses, a whole silane, H2, O2, O3 and N2O, that is only among the forms in which it lands from the gas. Atoms count as bonded within 1.22 times the sum of their covalent radii plus 0.1 Å, and hollows of different stacking aren't told apart.", "search": "The learned potential PET-MAD began 18 scans and 40 guesses with the bonds half made, and refined the lowest, which it also tried at 24 other places. Another learned potential climbed from 32 copies of the lowest tops. DFT tried 2 of the lowest paths, and a lower one may exist. Moves between sites and conformers are taken to be faster than the step. One calculator jumped between all these structures, which is the likely cause of any warning on its trajectory's energy.", "known_errors": ["Against 15 barriers of small molecules on Ru, Rh, Ir and NiAl, derived from measurements (three are those of functionals that match molecular beams, one of them RPBE), the mean absolute error was 0.41 eV (46% of the mean size) in rev-vdW-DF2, 0.50 (55%) in r²SCAN+rVV10, 0.35 (39%) in optB88-vdW and 0.16 (18%) in RPBE. On average rev-vdW-DF2 put the 7 from the gas 0.56 eV (77%) too low, the 5 splittings on the surface 0.29 eV (31%) too low and the 3 recombinations 0.28 eV (22%) too high. In rev-vdW-DF2, 29 differences between them of over 0.2 eV (0.87 on average) were 58% off, and 86% had the right sign. So rev-vdW-DF2 missed our pass mark (0.2 eV and 25%, with differences under 50% off and 85% right in sign). RPBE met it. Trends between faces are barely tested. No measured case had a halogen, a precursor or a large ligand, or was on Mo or a silicide.", "In all 26 whole reactions that were checked against tabulated enthalpies (of metal halides, carbonyls and RuO₄), all four methods put the way from the gaseous precursor to the film too far uphill, by a mean 1.6 to 1.9 eV a molecule (47% to 57% of the mean size). Their spread doesn't show this error, and how it's shared among the steps is unknown.", "A random 162 steps were searched again on PET-MAD alone, about three times as hard and from another seed. In rev-vdW-DF2 its top was over 0.1 eV lower (about 14% of a typical barrier) in 24, and that much higher in 11. Only 10 of the lower ones were converged saddles that lead to the products, and those were at most 0.5 eV lower.", "As a test of the program alone, VASP made r²SCAN+rVV10 single points on the same structures for 1099 steps of smaller fragments without spin. Its barriers differed from our DFT code's by a mean 0.004 eV (0.6% of their mean size), and by at most 0.03."], "outcome": "The top is a saddle that was converged on DFT's forces, with a negative curvature along its mode. DFT relaxations from its two sides gave the structures before and after it. Those could stop at 0.05 eV/Å, so either may be a shelf and no true minimum.", "top_above_the_reactants_eV": {"rev-vdW-DF2": 0.47, "r²SCAN+rVV10": 0.46, "optB88-vdW": 0.51, "RPBE": 0.75, "range": "0.29 eV, 53% of their mean size (0.05 eV without RPBE)"}, "reaction_energy_eV": {"rev-vdW-DF2": 0.24, "r²SCAN+rVV10": 0.25, "optB88-vdW": 0.2, "RPBE": -0.35, "range": "0.60 eV, 231% of their mean size (0.05 eV without RPBE)", "signs": "differ, but only by RPBE's"}, "rates": {"about": "By transition-state theory, at kT/h over the highest in free energy of the top and the two sides, with no tunnelling, diffusion or count of equivalent paths. Where two fragments meet, a constant is per site, and is to be multiplied by both coverages. The adsorbate's atoms vibrate harmonically on a rigid slab, with imaginary modes and those under 50 cm⁻¹ raised to that, which understates the entropy of what is loosely bound.", "°C": [200, 300, 400], "forward": {"rev-vdW-DF2_zero_point_change_to_the_top_eV": -0.02, "rev-vdW-DF2_prefactor_over_the_top_at_300_°C_per_s": "2.1e+12", "log10_rate_constant_per_s": {"rev-vdW-DF2": [7.6, 8.4, 9.0], "r²SCAN+rVV10": [7.6, 8.5, 9.1], "optB88-vdW": [7.1, 8.0, 8.7], "RPBE": [4.6, 5.9, 6.9], "range": [3.0, 2.6, 2.2], "range_without_RPBE": [0.5, 0.5, 0.4]}}, "backward": {"rev-vdW-DF2_zero_point_change_to_the_top_eV": -0.03, "rev-vdW-DF2_prefactor_over_the_top_at_300_°C_per_s": "1.6e+12", "log10_rate_constant_per_s": {"rev-vdW-DF2": [10.1, 10.5, 10.8], "r²SCAN+rVV10": [10.2, 10.6, 10.9], "optB88-vdW": [9.1, 9.7, 10.1], "RPBE": [0.8, 2.8, 4.3], "range": [9.4, 7.8, 6.6], "range_without_RPBE": [1.1, 0.9, 0.8]}}}, "in_rev-vdW-DF2": {"apart": {"PtCl2(CO)2*": "Pt to 1 Pt and 1 Si; C to 1 Si; Cl to 1 Pt (×2)", "SiCl3*": "Si to 1 Si", "PtCl(CO)2*": "Pt to 1 Pt; C to 1 Si (×2); Cl to 1 Si", "SiCl4*": "no bond to the slab"}, "along_the_path": {"before": {"eV_against_the_top_on_the_structures_mesh": -0.31, "parting_Pt1–Cl6_Å": 2.62, "forming_Cl6–Si9_Å": 3.38, "bonded": "Pt to 1 Pt and 1 Si; C to 1 Si; Cl to 1 Pt (×2); Si to 1 Si"}, "top": {"eV_against_the_top_on_the_structures_mesh": 0.0, "parting_Pt1–Cl6_Å": 2.66, "forming_Cl6–Si9_Å": 2.66, "bonded": "Pt to 1 Pt and 1 Si; C to 1 Si; Cl to 1 Pt (×2); Si to 1 Si; Cl to 1 Si"}, "after": {"eV_against_the_top_on_the_structures_mesh": -1.45, "parting_Pt1–Cl6_Å": 3.71, "forming_Cl6–Si9_Å": 2.06, "bonded": "Pt to 1 Pt and 1 Si; C to 1 Si; Cl to 1 Pt; Si to 1 Si; Cl to 1 Si"}}, "at_the_top": {"bonds_to_the_slab_Å": {"Pt1–Si(s)": [2.42], "Pt1–Pt(s)": [2.79], "C2–Si(s)": [1.93], "Cl6–Pt(s)": [2.75], "Cl7–Pt(s)": [2.69], "Si9–Si(s)": [2.41], "Cl11–Si(s)": [2.19]}, "own_bonds_Å": {"Pt1–C2": 2.1, "C2–O3": 1.19, "Pt1–C4": 1.9, "C4–O5": 1.14, "Pt1–Cl6": 2.66, "Pt1–Cl7": 2.65, "Cl6–Si9": 2.66, "Cl8–Si9": 2.09, "Si9–Cl10": 2.05, "Si9–Cl11": 2.65}, "bader_charge_e": -1.84, "bader_charges_e": {"Pt1": 0.16, "C2": 0.42, "O3": -1.05, "C4": 1.08, "O5": -1.07, "Cl6": -0.48, "Cl7": -0.49, "Cl8": -0.71, "Si9": 1.66, "Cl10": -0.69, "Cl11": -0.65}, "work_function_eV": {"clean": 5.07, "with_it": 5.23}, "d_band_centre_of_the_bonded_atoms_when_clean_eV": -3.44, "largest_move_of_a_slab_atom_Å": 0.17, "wavenumbers_cm-1": "82i 38 40 47 52 59 66 71 74 86 92 102 111 117 131 149 159 171 183 206 231 238 279 331 386 421 438 459 464 545 608 1760 2067", "structure_Å": "Pt1 0.00 0.00 1.59; C2 -1.62 -1.33 1.70; O3 -2.10 -1.68 2.73; C4 -0.27 0.71 3.34; O5 -0.46 1.22 4.34; Cl6 1.36 -2.28 1.69; Cl7 2.31 1.29 1.57; Cl8 5.94 -2.65 2.63; Si9 3.97 -2.10 2.21; Cl10 3.39 -1.31 4.02; Cl11 3.39 -4.68 2.01; Pt(s) -0.01 -0.52 -1.15; Si(s) -0.90 1.53 -0.05; Si(s) -1.98 -1.74 -0.15; Pt(s) 2.11 -2.61 -0.94; Pt(s) 1.52 1.90 -0.92; Si(s) 4.09 -1.40 -0.09; Si(s) 2.93 -4.79 -0.13"}}, "notes": ["SiCl4* is taken as it lands from the gas, with no full bond from its Si to the slab. A form with one may be much lower, and may be the one in which it lands on another face.", "Past the top further bonds part, to give PtCl(CO)2* + SiCl3* + Cl*, so the path doesn't end at the equation's products, and any backward rate follows only from detailed balance."], "doubts": ["Some of these results are doubtful; see the notes after them."], "notes_on_the_results": {"doubts": ["PtCl2(CO)2* has a pose 0.34 eV lower in rev-vdW-DF2 that counts as broken, though its Pt–Cl distance is only 2.81 Å, so its energy depends on where a bond is taken to end.", "PtCl(CO)2* is 0.20 eV higher in rev-vdW-DF2 in the lowest pose found with no bond past the usual limit."]}, "run_times": ["a search for a fragment's poses with the learned potential PET-MAD (103 atoms): 3,797 s on 16 vCPUs (Intel Xeon).", "a search for a step's saddles with the learned potential PET-MAD (107 atoms): 1,496 s on 16 vCPUs (AMD EPYC).", "rev-vdW-DF2 search for a saddle and its ends in our DFT code, with the learned potential PET-MAD choosing the steps (107 atoms): 818 s on 16 vCPUs (AMD EPYC).", "rev-vdW-DF2 relaxation of a slab in our DFT code (96 atoms): 43 s on 16 vCPUs (AMD EPYC).", "rev-vdW-DF2 single point on a slab in our DFT code, with a search for lower electronic states, 3 runs (96 to 107 atoms): 25 to 375 s each on 16 vCPUs (AMD EPYC).", "r²SCAN+rVV10 single point on a slab in our DFT code, with a search for lower electronic states, 2 runs (96 to 107 atoms): 137 to 247 s each on 16 vCPUs (AMD EPYC, Intel Xeon).", "optB88-vdW single point on a slab in our DFT code, with a search for lower electronic states, 2 runs (96 to 107 atoms): 42 to 49 s each on 16 vCPUs (AMD EPYC).", "RPBE single point on a slab in our DFT code, with a search for lower electronic states, 2 runs (96 to 107 atoms): 25 to 34 s each on 16 vCPUs (AMD EPYC).", "searches for saddles and their ends with a learned potential, and not DFT (107 atoms): 37 s on one shared H100.", "rev-vdW-DF2 force constants of an adsorbate by finite differences in our DFT code, 2 runs (107 atoms): 1,172 to 1,319 s each on 16 vCPUs (AMD EPYC, Intel Xeon)."]}